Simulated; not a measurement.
{"material": "amorphous Ge₂₀Se₇₁S₉", "family": "selector and phase-change alloys", "design": {"base": "Se", "second": "Ge", "second_percent": 20, "third": "S", "third_percent": 9, "fourth": null, "fourth_percent": 0}, "nominal_atomic_percent": {"Ge": 20.0, "S": 9.0, "Se": 71.0}, "method": "A learned potential (a NEP) cooled 6 melts of about 100 atoms (starting temperature 1200 K) at 0.7 K/ps, under 0.3 GPa, and another, PET-MAD, annealed them. r²SCAN+rVV10 then relaxed each glass's atoms and volume at 0 K. The melts were cooled under a load, which was chosen to bring six trial glasses near their measured densities. So fast a quench leaves more disorder than a real glass has, and the composition may really crystallise or unmix. VASP then calculated the cells in r²SCAN+rVV10 at one k-point, without spin. A cell counts as relaxed if no force is over 0.15 eV/Å. A learned potential proposes how the ions follow a strain or a field, and directions in which it slides are pinned. That can leave one cell's modulus a fifth too high. The moduli are Voigt's averages, an upper bound. Neighbours are counted within 0.4 Å of the sum of their covalent radii but not across four-membered rings, and their means are over the atoms. The mean bond length averages each kind of bond's median. The formation energy is from the elements' crystals and molecules, whose runs had their own cutoff and k-meshes, with no correction. The electrons' responses are plain r²SCAN's. The spectrum is of independent electrons on a finer mesh, with the empty bands raised by HSE06's shift. Tauc's line is fitted where α is 100,000 to 400,000 per cm. The index is at 1550 nm, from that spectrum alone. The index leaves out the defects' absorption, below the Tauc gap or under 0.25 eV in r²SCAN. A nearly gapless cell's index can be a fifth from the others'.", "check_against_measurements": {"summary": "Against measurements on chalcogenide films and glasses, this method's mean error, and its root-mean-square error in a change, were: density 3% low and 4% (32 cases, and 1 with no value); Young's modulus 14% low and 20% (32 cases); index 7% high and 11% (18 cases); dielectric constant κ 4% high and 24% (8 cases, and 2 with no value); Tauc gap 22% low and 29% (27 cases). Over amorphous materials of all sorts, they were 1% high and 2% for 50 bond lengths, and 1% high and 13% for 53 coordination numbers. Between like materials the Tauc gap did no better than predicting no change. There were too few cases to judge dielectric constant κ. No formation energy or thermal conductivity was compared.", "properties": {"density": {"bar": "met", "least_change_taken_as_resolved": "10%"}, "Young's modulus": {"bar": "missed, with an error in a change of 20%, against a bar of 13% and 44% for predicting no change", "least_change_taken_as_resolved": "22%"}, "refractive index": {"bar": "missed, with an error in a change of 11%, against a bar of 3.5% and 22% for predicting no change", "least_change_taken_as_resolved": "13%"}, "mean bond length": {"bar": "missed, with an error in a change of 2.7% among films, against a bar of 2% and 22% for predicting no change", "least_change_taken_as_resolved": "4%"}, "mean coordination number": {"bar": "missed, with an error in a change of 13% (15% among films), against a bar of 10% and 69% for predicting no change", "least_change_taken_as_resolved": "17%"}}, "failed": {"Tauc gap, between like materials": "an error in a change of 29%, against a bar of 9% and 24% for predicting no change"}}, "remarks": ["Tauc's line is fitted to the cells' mean r²SCAN spectrum of independent electrons, raised by that much, where α is 100,000 to 400,000 cm⁻¹."], "density_g_per_cm3": {"mean": 4.004, "standard_error": 0.026, "cells": 6}, "youngs_modulus_gpa": {"mean": 12.555, "standard_error": 0.383, "cells": 6}, "refractive_index": {"mean": 2.439, "standard_error": 0.012, "cells": 4}, "static_dielectric_constant": {"mean": 7.494, "standard_error": 0.121, "cells": 4}, "tauc_gap_ev": {"mean": 1.827, "standard_error": 0.029, "cells": 4}, "mean_coordination": {"mean": 2.4, "standard_error": 0.0, "cells": 6}, "mean_bond_length_angstrom": {"mean": 2.351, "standard_error": 0.001, "cells": 6}, "formation_energy_ev_per_atom": {"mean": -0.104, "standard_error": 0.002, "cells": 6}, "reuss_lower_bound_on_youngs_modulus_gpa": 9.296, "neighbours": {"Ge": {"S": {"number": 0.7, "median_distance_angstrom": 2.243}, "Se": {"number": 3.3, "median_distance_angstrom": 2.382}}, "S": {"Ge": {"number": 1.556, "median_distance_angstrom": 2.243}, "S": {"number": 0.037, "median_distance_angstrom": 2.022}, "Se": {"number": 0.407, "median_distance_angstrom": 2.211}}, "Se": {"Ge": {"number": 0.93, "median_distance_angstrom": 2.382}, "S": {"number": 0.052, "median_distance_angstrom": 2.211}, "Se": {"number": 1.019, "median_distance_angstrom": 2.353}}}, "spectrum": {"note": "Near and below the gap it includes the defect states that so fast a quench leaves.", "photon_energy_ev": [0.8, 1.3, 1.8, 2.3, 2.8, 3.3, 3.8, 4.3, 4.8], "epsilon_2": [0.0, 0.0, 0.042, 1.142, 3.298, 5.274, 6.284, 5.865, 5.392]}, "notes_on_the_results": {"remarks": ["HSE06's highest filled and lowest empty levels at Γ, which may be a defect's, lie 1.82, 2.11, 1.99, 1.93 eV apart in the cells. It puts the six levels on each side of the gap 0.65 eV further apart, on average, than r²SCAN does.", "The cells' own indices are 2.448, 2.415, 2.427, 2.467, and those cells' mean density is 4.041 g/cm³."]}, "run_times": ["melt and quench on a learned NEP in LAMMPS, and an anneal on PET-MAD-S 1.6, 6 runs (100 atoms): 1,086 to 1,399 s each on 4 vCPUs (AMD EPYC).", "r²SCAN+rVV10 relaxation in VASP, 6 runs (100 atoms): 404 to 1,556 s each on 16 vCPUs (AMD EPYC).", "r²SCAN response to a field in VASP, 4 runs (100 atoms): 1,116 to 2,607 s each on 16 vCPUs (AMD EPYC, Intel Xeon).", "r²SCAN+rVV10 force constants in VASP, 4 runs (100 atoms): 572 to 783 s each on 16 vCPUs (AMD EPYC, Intel Xeon).", "r²SCAN+rVV10 elastic constants in VASP, 6 runs (100 atoms): 791 to 1,414 s each on 16 vCPUs (AMD EPYC, Intel Xeon).", "HSE06 levels in VASP, 4 runs (100 atoms): 159 to 232 s each on 16 vCPUs (AMD EPYC, Intel Xeon).", "r²SCAN optical spectrum in VASP, 4 runs (100 atoms): 421 to 996 s each on 16 vCPUs (AMD EPYC, Intel Xeon)."]}